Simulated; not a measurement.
{"formula": "NiAsSe", "space_group": "Pca2_1", "property": "optical response and colour of a metal", "method": {"name": "r²SCAN", "program": "dft", "known_error": "In our tests on 21 metals, its reflectance near 633 nm missed the measured one by 4 percentage points in the median, but by 19 to 28 in copper, TiN and AuAl₂, and in an earlier test by 38 in VN."}, "notes": ["The spectrum is that of independent particles, without local fields or spin–orbit coupling. The free electrons' damping isn't calculated, but taken as 0.1 eV. The transitions between bands are smeared by 0.1 eV, and their lifetimes, which would smooth peaks and dips, are left out.", "A reflectance is a flat surface's at normal incidence, and the colour is that of its mirror reflection in daylight. They and ε are means over polarisations. The film is free-standing and has that mean ε, and the sunlight is AM1.5G. The sphere is far smaller than the wavelength, and a value for a range is a mean over photon energy.", "The lowest plasmon is taken as the first energy at which ε₁ rises through zero with an ε₂ under 2, or under 5 if that zero is sharp. The strongest peak of energy loss can lie far higher. Over 8 eV ε₁ often grazes zero, so the plasmon can be many eV wide, and another zero could have counted. Its energy hasn't been tested against measurement."], "structure": {"cell": {"a": 5.838, "b": 5.858, "c": 5.828}, "sites": [["Ni", "4a", 0.0033, 0.2452, 0], ["As", "4a", 0.1226, 0.1238, 0.3758], ["Se", "4a", 0.1194, 0.6318, 0.118]], "relaxed_in": "r²SCAN", "starting_structure": "a calculated one from the Alexandria database"}, "values": {"unscreened_plasma_energy_of_free_electrons_eV": 3.83, "least_unscreened_plasma_energy_over_polarisations_eV": 3.66, "polarisation_of_plasmon_and_onset": "none, as they are those of the mean ε", "lowest_plasmon_eV": 20.9, "interband_onset_eV": null, "reflectance_percent": {"450 nm": 53, "550 nm": 49, "633 nm": 50, "650 nm": 50}, "permittivity_at_633_nm": {"ε1": 7.6, "ε2": 21}, "interband_ε2": {"0.5 eV": 53, "0.75 eV": 14, "1 eV": 16, "1.25 eV": 19, "1.5 eV": 19, "2 eV": 20, "3 eV": 22, "5 eV": 8.3}, "colour_CIELAB": {"L*": 76, "a*": 3, "b*": -3, "C*": 4}, "sunlight_absorbed_by_an_opaque_piece_percent": 47, "daylight_through_a_10_nm_film_percent": 22, "width_of_hyperbolic_range_eV": 0.0, "absorption_of_a_small_sphere_in_water_um2_per_um3": {"400 to 700 nm": 10, "700 to 1350 nm": 5.8}, "mean_interband_ε2_from_800_to_2500_nm": 20}, "ground_state": {"method": "r²SCAN", "program": "dft", "energy_above_hull_meV_per_atom": 0, "magnetic_order": "none"}, "notes_on_the_results": {"notes": ["The free electrons' plasma energy is 3.83 eV (3.7 along a, 3.8 along b and 4.0 along c). The mean ε₁ first rises through zero at 0.94 eV, but with an ε₂ of 17 that is too damped to count as a plasmon. The lowest zero that is sharp, or has little loss, is the plasmon at 20.90 eV. By axis, the lowest plasmons are: none under 8 eV (a zero at 0.98 eV is too damped) along a, none under 8 eV (a zero at 0.93 eV is too damped) along b and 6.76 eV (a zero at 0.91 eV is too damped) along c.", "Up to 8 eV, the mean ε₂ of the transitions between bands has a local peak of 23 at 2.8 eV. It is already over 1 at 0.3 eV, the lowest energy that is looked at, so no onset is given. A clear window, in which it stays under 1 just above the plasmon, is looked for only where the plasmon lies under 5 eV.", "At 633 nm, depending on the polarisation, it reflects 48% along a, 51% along b and 51% along c, a contrast of 3 points.", "The absorption of a small sphere of it in water has no strong, clear peak between 0.5 and 5 eV, but rises to 63 μm² per μm³ by 5 eV. The sphere's plasmon needs ε₁ near −3.5 and a small ε₂.", "From 6.76 eV to 6.92 eV, ε₁ is negative for one polarisation and positive for another, and that is the widest of several such stretches. But to count as hyperbolic it has to be larger in size than ε₂ in both, and no such range is 0.05 eV wide. Within that stretch it comes nearest at 6.79 eV, where ε is 0.12 + 4.2i along a, −0.27 + 4.3i along b and 0.21 + 4.1i along c."]}, "run_times": {"this_property": ["r²SCAN single point with independent-particle optics (12 atoms, 288 k-points, 144-point k-mesh for the optics, 180 bands, k·p interpolation between the k-points): 4.3 min on 4 vCPUs (Intel Xeon)."]}}